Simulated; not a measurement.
{"reaction": "[VOF(OH)₂] + 2 H₂O + H⁺ + e⁻ ⇌ [VOF(OH)(H₂O)₃]", "what": "Reduction of V(V) with 1 × fluoride, at a net charge of 0, to V(IV), with a proton for each electron", "ligand": {"name": "fluoride", "as_a_neutral_molecule": "HF", "SMILES_without_its_movable_protons,_and_with_its_donors_numbered": "[F-:1]"}, "about": "An equilibrium in water at 25 °C and infinite dilution, of the sort that decides what wet etches, cleans and polishes dissolve and keep in solution. A complex here has one central atom, and is given in its lowest form found, with whatever number of bound waters that has. Ions and ligands are crossed to fill series, so many of these species would really precipitate, polymerise or react further, or form too slowly to be seen, and none of that is considered.", "series": ["Reduction of M(V) with 1 × fluoride, at a net charge of 0, to M(IV), with a proton for each electron", "Reduction of V(V) with 1 × L, at a net charge of 0, to V(IV), with a proton for each electron", "Reduction of V(V) with n × fluoride, at a net charge of 0, to V(IV), with a proton for each electron", "Reduction of V(V) with 1 × fluoride, at a net charge of q, to V(IV), with a proton for each electron"], "method": {"solvent": "There are two models of the water, both inside a continuum. The fuller one gives each solute 12 explicit outer waters, beyond any that are bound to its centre. The other has no outer waters. The continuum has no hydrogen bonds, and hydrates small or highly charged ions too weakly, so without outer waters a reaction that neutralises charge is often too favourable by many powers of ten.", "structures": "The learned potential OrbMol-v2, with a cheap continuum and corrections from DFT, searched the number of bound waters, the donors, the protons' places, the shape and the conformation. The lowest forms were then relaxed in B3LYP-D4 by PySCF, in C-PCM water with SMD's radii, with def2-SVP on H to F, def2-TZVP on heavier atoms (less the main groups' f functions), and diffuse functions on N, chalcogens and halogens. They were ranked by their free energy in ωB97M-V, the main method, less 8 kJ/mol for each bound water, which is our estimate of its gain from outer waters. The lowest was given outer waters, as were any close second and any likely form with one or two more bound waters, which may last only among outer ones. The lowest of those was then taken, by that method and the potential's vibrations, or by DFT's own where those were in doubt. It's used in every method. The model with no outer waters uses the form from which that cluster was begun, which needn't be its own lowest. Except under its clusters, a species is described below as it is with no outer waters.", "outer_waters": "The learned potential searched about 250 arrangements of the outer waters on that form, and B3LYP-D4 relaxed the whole of the likeliest cluster in which the solute keeps its protons and ligands. Its vibrations are from one-sided differences of DFT's forces, less the potential's estimate of their anharmonic error. A solute X has the chemical potential of X(H₂O)₁₂, less that of (H₂O)₁₂ at a twelfth of the liquid's concentration. One minimum so stands for the liquid's many arrangements. Bound waters may come off as it relaxes, which leaves more than 12 outer ones, and those further ones are subtracted at water's own chemical potential. The solute's conformation isn't searched again among the waters, so it may keep an inner hydrogen bond that they would really open. A free ligand, or an ion with only water's ligands, usually has the mean of two or three independent searches. Any CCSD(T) value with outer waters is ωB97M-V's, plus what CCSD(T) changes in the reaction without them, in which each proton is for this counted as H₃O⁺ less H₂O. There is none if a species has another form among the waters.", "free_energies": "All methods share the terms for nuclear motion: a rigid rotor with B3LYP-D4's unscaled harmonic vibrations, from differences of its forces, with Grimme's free-rotor entropy for modes under about 100 cm⁻¹. Small imaginary wavenumbers, which waters' nearly free turns often give, count as real. The terms include the spin's multiplicity and the symmetry number, which for a complex and its clusters is that of its donors on the nearest ideal polyhedron, halved if it's chiral and its ligand isn't. A linear complex has the whole molecule's, if that is larger. Other forms, conformers and orbital degeneracy aren't counted. Solutes are at 1 mol/L, and water is the pure liquid.", "stand_ins": "So it searched again, with a closed-shell element standing in for the centre, for the outer waters of [VOF(OH)₂]. DFT relaxed both results with the real element, and the second was taken if it was clearly lower or a new form.", "energies": "Final energies are single points by PySCF, in the def2-TZVPD basis with density fitting, in SMD's continuum of water at 25 °C, with SMD18's radii for Br and I and at least 2 Å for each metal. Elements past Kr have def2's scalar-relativistic core potentials, and there is no other relativity, no spin–orbit coupling and no counterpoise correction. The second continuum is C-PCM, with 1.2 times the van der Waals radii (1.32 Å for H, and at least 2.4 Å for metals) and no surface tensions. The values in a vacuum are on the same structures. There most ions with two or more negative charges don't bind their last electrons, which only the basis holds in. Open shells are unrestricted. Several fillings of the centre's open shell were tried where its levels lie close.", "water": "With outer waters, a water molecule's chemical potential is the step from (H₂O)₁₂ to (H₂O)₁₃, by the means of about 16 searches of each. Without them, it's that of one molecule in the continuum, at 55.34 mol/L.", "electrons": "The electron is at the standard hydrogen electrode, with H₂ gas at 1 bar calculated in the same method.", "properties": "Charges, spins and Wiberg's bond orders are of ωB97M-V's orbitals in SMD, in intrinsic atomic orbitals that are built on the free atoms' Hartree–Fock orbitals. The frontier levels are that calculation's too, where the lowest empty one is often a diffuse state, and the dipole is about the centre of mass.", "tests": "Of 464 species that were searched again with twice the starts, 13 came out over 14 kJ/mol lower with outer waters, which is 2.5 powers of ten in a constant, and 13 as much higher. The largest fall was 25 kJ/mol. Of 925 searches of outer waters on ions that had several, 1 ended over 25 kJ/mol above their middle one, or the lower of two. Such a stray is left out, but wouldn't be noticed in a complex with a ligand, which nearly always has only one. In 189 reactions with no outer waters, ωB97M-V/def2-QZVPPD was 2.9 kJ/mol from the main method on average (4.2% of their free energies' mean size). In 189 reactions with no outer waters, ωB97M-V by Psi4 was 0.9 kJ/mol from the main method on average (1.3% of their free energies' mean size).", "runs": "The runs below include those on rival forms, whose warnings needn't apply to the forms that are used."}, "doubts": ["Some of these results are doubtful; see the notes after them."], "results": [{"model": "with 12 outer waters", "equation": "[VOF(OH)₂] + 2 H₂O + H⁺ + e⁻ ⇌ [VOF(OH)(H₂O)₃]", "known_error": "Against 76 potentials that were measured, or follow from measured constants, ωB97M-V's values with 12 outer waters were 0.20 V off on average (34% of their mean size), with a mean error of +0.12. The other methods' average misses were: PBE0-D3(BJ) 0.19, r²SCAN-D4 0.31, CCSD(T) 0.08 (on 12). Between like-charged cases that differ only in the ion or the ligand, the 104 changes were off by 35% of their measured mean size, and 96% of the 83 of 0.2 V or more had the right sign. Within one oxidation state, the 46 changes were off by 14% of their measured mean size, and 100% of the 35 of 0.2 V or more had the right sign. The check of ωB97M-V, whose marks were 0.3 V, 50% and 85%, was passed. For the 4 with this case's charges, the mean error was +0.08. Too few have this ion or this ligand to give an error for those.", "scatter": "Independent searches of one solute's outer waters scatter by about 6 kJ/mol, which here is a standard deviation of about 0.08 in the value.", "standard potential against the hydrogen electrode, in V": {"ωB97M-V": 1.13, "PBE0-D3(BJ)": 0.69, "r²SCAN-D4": 0.26}, "agreement": "The 3 methods agree in sign, and span 0.87, or 77% of ωB97M-V's value. They share the structures and the model of the water, whose errors aren't in that spread."}, {"model": "with no outer waters", "equation": "[VOF(OH)₂] + 2 H₂O + H⁺ + e⁻ ⇌ [VOF(OH)(H₂O)₃]", "known_error": "Against 76 potentials that were measured, or follow from measured constants, ωB97M-V's values with no outer waters were 0.47 V off on average (83% of their mean size), with a mean error of +0.43. The other methods' average misses were: PBE0-D3(BJ) 0.36, r²SCAN-D4 0.27, LC-ωPBE-D3(BJ) 0.44, CCSD(T) 0.29 (on 12). Between like-charged cases that differ only in the ion or the ligand, the 104 changes were off by 29% of their measured mean size, and 99% of the 83 of 0.2 V or more had the right sign. Within one oxidation state, the 46 changes were off by 18% of their measured mean size, and 100% of the 35 of 0.2 V or more had the right sign. The check of ωB97M-V, whose marks were 0.3 V, 50% and 85%, was missed. For the 4 with this case's charges, the mean error was +0.25. Too few have this ion or this ligand to give an error for those.", "standard potential against the hydrogen electrode, in V": {"ωB97M-V": 0.66, "PBE0-D3(BJ)": 0.4, "r²SCAN-D4": -0.05, "LC-ωPBE-D3(BJ)": 0.57}, "agreement": "The 4 methods differ in sign, and span 0.71, or 108% of ωB97M-V's value. They share the structures and the model of the water, whose errors aren't in that spread.", "in_another_continuum": {"ωB97M-V in C-PCM": 0.59}}], "change_per_unit_of_pH_V": -0.059, "free_energy's_parts_kJ_per_mol, with H₂ as the reductant": {"ωB97M-V energy in a vacuum": -85.5, "ωB97M-V SMD solvation": -62.1, "B3LYP-D4 nuclear motion, with spin and symmetry": 83.6, "total with no outer waters": -64.0, "ωB97M-V change to the model with outer waters": -44.8, "total with 12 outer waters": -108.8}, "species": [{"species": "[VOF(OH)₂]", "spin": "singlet", "coordination_number": 4, "shape": "tetrahedral", "bonds_to_the_centre": [{"donor": "F", "B3LYP-D4_lengths_Å": [1.768], "ωB97M-V_bond_orders": [0.71]}, {"donor": "O", "B3LYP-D4_lengths_Å": [1.57], "ωB97M-V_bond_orders": [2.04]}, {"donor": "OH", "B3LYP-D4_lengths_Å": [1.755, 1.756], "ωB97M-V_bond_orders": [1.01, 1.01]}], "ωB97M-V_charges_e": {"V": 1.56, "F": -0.51, "OH, on average": -0.29, "O": -0.48}, "most_positive_proton": {"on": "O", "ωB97M-V_charge_e": 0.437, "B3LYP-D4_bond_length_Å": 0.975}, "ωB97M-V_levels_eV": {"highest filled": -12.047, "lowest empty": -0.492}, "ωB97M-V_dipole_D": 3.19, "ωB97M-V_SMD_solvation_energy_kJ_per_mol": -49.9, "B3LYP-D4_zero_point_energy_kJ_per_mol": 84.1, "symmetry_number": 1, "searched": {"relaxations by the learned potential": 264, "constitutions ranked by DFT": 16, "forms that DFT began to relax": 8}, "other_forms": [{"form": "[VO₂F(H₂O)₃]", "spin": "singlet", "shape": "octahedral", "donors": {"F": 1, "O": 2, "H₂O": 3}, "free_energy_above_it_with_no_outer_waters_kJ_per_mol": {"ωB97M-V": 29.0, "PBE0-D3(BJ)": 39.9, "r²SCAN-D4": 28.3, "LC-ωPBE-D3(BJ)": 37.2}}, {"form": "[VO₂F(H₂O)₂]", "spin": "singlet", "shape": "trigonal bipyramidal", "donors": {"F": 1, "O": 2, "H₂O": 2}, "free_energy_above_it_with_no_outer_waters_kJ_per_mol": {"ωB97M-V": 23.4, "PBE0-D3(BJ)": 31.0, "r²SCAN-D4": 27.2, "LC-ωPBE-D3(BJ)": 27.1}}], "B3LYP-D4_harmonic_wavenumbers_cm⁻¹": "200 219 251 257 280 352 374 653 661 701 764 795 1081 3733 3741", "B3LYP-D4_atoms_Å": "V 0.000 0.000 0.000; F -1.092 -0.958 -1.008; O -0.622 0.072 1.640; O 0.104 1.450 -0.593; O 1.585 -0.754 0.013; H 2.362 -0.328 -0.392; H -0.933 0.905 2.039", "forms_compared_with_outer_waters": {"about": "Each is from its own search, and as DFT left it. Their free energies are by ωB97M-V and the learned potential's vibrations, and are unsure by about 10 kJ/mol. ", "forms": [{"form": "[VOF(OH)₂]", "spin": "singlet", "shape": "tetrahedral", "donors": {"F": 1, "OH": 2, "O": 1}, "free_energy_kJ_per_mol": 0}, {"form": "[VO₂F(H₂O)₃]", "spin": "singlet", "shape": "octahedral", "donors": {"F": 1, "O": 2, "H₂O": 3}, "free_energy_kJ_per_mol": 8}]}, "its_clusters_with_outer_waters": [{"hydrogen_bonds_given_to_the_outer_waters": 2, "hydrogen_bonds_taken_from_them": 2, "ωB97M-V_charge_on_them_e": 0.22, "B3LYP-D4_bonds_to_the_centre_Å": {"F": [1.779], "O": [1.581], "OH": [1.736, 1.744]}, "ωB97M-V_chemical_potential_less_that_with_no_outer_waters_kJ_per_mol": 2.8}], "the_first_cluster's_B3LYP-D4_atoms_Å": "V 0.000 0.000 0.000; F -0.912 -1.442 0.501; O -0.178 1.268 1.172; O -0.541 0.541 -1.384; O 1.692 -0.381 -0.181; H 2.236 -0.001 -0.978; H -0.563 2.205 0.890; O 2.711 3.168 -1.079; H 2.596 3.015 -0.112; H 1.817 3.442 -1.400; O 0.019 6.531 -2.694; H -0.535 7.019 -2.063; H 0.877 6.984 -2.661; O -0.346 2.312 -4.144; H 0.364 1.626 -4.232; H -0.293 2.834 -4.958; O 5.447 -0.277 -1.078; H 5.053 -0.523 -0.208; H 6.114 0.395 -0.873; O 1.589 0.372 -4.299; H 2.202 0.471 -3.531; H 2.149 0.460 -5.084; O 3.074 0.696 -2.022; H 3.994 0.406 -1.796; H 2.993 1.645 -1.714; O 4.319 1.335 2.829; H 4.142 1.115 3.756; H 4.246 0.479 2.341; O 0.192 3.867 -1.954; H 0.142 4.808 -2.241; H -0.027 3.321 -2.750; O -0.988 3.550 0.470; H -0.428 4.145 1.029; H -0.623 3.656 -0.447; O 2.274 2.694 1.627; H 1.531 2.060 1.583; H 3.003 2.230 2.110; O 4.020 -0.884 1.234; H 3.116 -0.804 0.850; H 4.071 -1.778 1.607; O 0.778 4.943 2.065; H 1.188 5.703 1.624; H 1.439 4.213 1.988"}, {"species": "[VOF(OH)(H₂O)₃]", "spin": "doublet", "spins_tried": ["doublet"], "ωB97M-V_⟨S²⟩": 0.763, "coordination_number": 6, "shape": "distorted octahedral", "opposite_each_other": ["F and OH", "H₂O and H₂O", "H₂O and O"], "bonds_to_the_centre": [{"donor": "F", "B3LYP-D4_lengths_Å": [1.902], "ωB97M-V_bond_orders": [0.47]}, {"donor": "O", "B3LYP-D4_lengths_Å": [1.602], "ωB97M-V_bond_orders": [1.98]}, {"donor": "OH", "B3LYP-D4_lengths_Å": [1.901], "ωB97M-V_bond_orders": [0.62]}, {"donor": "H₂O", "B3LYP-D4_lengths_Å": [2.082, 2.085, 2.512], "ωB97M-V_bond_orders": [0.31, 0.31, 0.1]}], "ωB97M-V_charges_e": {"V": 1.45, "F": -0.68, "H₂O, on average": 0.14, "OH": -0.58, "O": -0.61}, "ωB97M-V_spin_on_the_centre": 1.09, "most_positive_proton": {"on": "O", "ωB97M-V_charge_e": 0.44, "B3LYP-D4_bond_length_Å": 0.972}, "ωB97M-V_levels_eV": {"highest filled": -9.467, "lowest empty": 0.588}, "ωB97M-V_dipole_D": 10.49, "ωB97M-V_SMD_solvation_energy_kJ_per_mol": -173.5, "B3LYP-D4_zero_point_energy_kJ_per_mol": 241.1, "symmetry_number": 1, "searched": {"relaxations by the learned potential": 132, "constitutions ranked by DFT": 7, "forms that DFT began to relax": 7}, "other_forms": [{"form": "[VOF(OH)(H₂O)₂]", "spin": "doublet", "shape": "trigonal bipyramidal", "donors": {"F": 1, "H₂O": 2, "OH": 1, "O": 1}, "free_energy_above_it_with_no_outer_waters_kJ_per_mol": {"ωB97M-V": -17.0, "PBE0-D3(BJ)": -22.1, "r²SCAN-D4": -16.9, "LC-ωPBE-D3(BJ)": -21.0}}], "B3LYP-D4_harmonic_wavenumbers_cm⁻¹": "90 95 109 129 132 148 152 177 183 197 233 248 281 304 314 346 388 430 446 463 500 545 644 671 853 996 1559 1573 1597 3734 3737 3768 3797 3806 3811 3849", "B3LYP-D4_atoms_Å": "V 0.000 0.000 0.000; F -0.522 -0.993 1.536; O -0.510 1.715 1.071; O -0.413 0.875 -1.636; O -2.502 -0.222 -0.064; O -0.148 -1.776 -1.077; O 1.593 0.085 0.146; H -2.964 0.586 -0.336; H -0.591 -1.718 -1.940; H -1.083 2.357 0.618; H -0.432 1.844 -1.607; H -2.789 -0.382 0.848; H -0.927 1.538 1.931; H -0.564 -2.517 -0.605", "forms_compared_with_outer_waters": {"about": "Each is from its own search, and as DFT left it. Their free energies are by ωB97M-V and the learned potential's vibrations, and are unsure by about 10 kJ/mol. ", "forms": [{"form": "[VOF(OH)(H₂O)₃]", "spin": "doublet", "shape": "octahedral", "donors": {"F": 1, "H₂O": 3, "OH": 1, "O": 1}, "free_energy_kJ_per_mol": 0}, {"form": "[VOF(OH)(H₂O)₂]", "spin": "doublet", "shape": "trigonal bipyramidal", "donors": {"F": 1, "H₂O": 2, "OH": 1, "O": 1}, "free_energy_kJ_per_mol": 4}]}, "its_clusters_with_outer_waters": [{"hydrogen_bonds_given_to_the_outer_waters": 7, "hydrogen_bonds_taken_from_them": 4, "ωB97M-V_charge_on_them_e": 0.22, "B3LYP-D4_bonds_to_the_centre_Å": {"F": [1.968], "O": [1.601], "OH": [1.938], "H₂O": [2.057, 2.06, 2.345]}, "ωB97M-V_chemical_potential_less_that_with_no_outer_waters_kJ_per_mol": -23.9}], "the_first_cluster's_B3LYP-D4_atoms_Å": "V 0.000 0.000 0.000; F -0.079 -0.599 1.873; O 0.989 1.725 0.542; O -0.535 0.894 -1.634; O -1.780 1.238 0.893; O -1.430 -1.413 -0.439; O 1.291 -0.836 -0.444; H -2.208 1.839 0.249; H -1.924 -1.240 -1.286; H 0.544 2.568 0.261; H 0.134 1.502 -2.008; H -2.445 1.058 1.592; H 1.281 1.851 1.488; H -2.087 -1.756 0.224; O -2.480 -0.577 -2.763; H -3.292 -0.105 -2.471; H -1.745 0.061 -2.577; O -3.284 -2.342 1.261; H -3.407 -3.304 1.279; H -2.909 -2.083 2.148; O 0.086 6.253 1.125; H -0.637 6.402 1.755; H 0.112 7.061 0.588; O -2.142 -1.269 3.441; H -1.349 -1.004 2.918; H -2.725 -0.480 3.402; O -2.560 2.656 -1.374; H -3.387 2.144 -1.511; H -1.835 2.011 -1.592; O -5.166 -0.443 0.731; H -6.072 -0.765 0.852; H -4.580 -1.230 0.867; O 1.894 2.094 3.037; H 1.963 1.161 3.361; H 1.229 2.511 3.607; O 1.972 -0.587 3.541; H 1.661 -0.894 4.406; H 1.199 -0.692 2.934; O -0.187 3.977 -0.373; H -1.129 3.805 -0.556; H -0.140 4.810 0.155; O -3.817 0.840 2.751; H -4.469 0.479 2.104; H -4.222 1.628 3.142; O -4.654 0.815 -1.665; H -5.488 0.938 -2.143; H -4.891 0.360 -0.819; O 1.209 3.006 -2.561; H 0.873 3.382 -3.388; H 0.757 3.514 -1.849"}], "notes_on_the_results": {"doubts": ["[VOF(OH)₂]: Other clusters with outer waters were dropped as DFT relaxed them (in 3 attempts, a hydroxide or hydronium ion split off), so any that lasted may be untypical.", "[VOF(OH)(H₂O)₃]: In a cluster with outer waters: It has an imaginary wavenumber of 128i cm⁻¹, which was counted as real, so it may not be a minimum."]}, "run_times": ["a search by a learned potential (OrbMol-v2, with a cheap continuum), with single points by B3LYP-D4 in C-PCM water in PySCF, 2 runs (3 to 13 atoms): 18 to 211 s each on 8 vCPUs (AMD EPYC).", "relaxation of the likeliest forms by B3LYP-D4 in C-PCM water, in PySCF, 2 runs (13 to 14 atoms): 193 to 442 s each on 8 vCPUs (AMD EPYC, Intel Xeon).", "a search by a learned potential (OrbMol-v2, with a cheap continuum), with single points and forces by B3LYP-D4 in C-PCM water in PySCF, 2 runs (14 to 16 atoms): 177 to 195 s each on 8 vCPUs (AMD EPYC, Intel Xeon).", "relaxation of the likeliest forms by B3LYP-D4 in C-PCM water, in PySCF, 2 runs (3 to 10 atoms): 17 to 147 s each on 4 vCPUs (AMD EPYC).", "vibrations by B3LYP-D4 in C-PCM water, in PySCF, 5 runs (2 to 11 atoms): 5 to 277 s each on 4 vCPUs (AMD EPYC).", "def2-TZVPD single points in PySCF, in four functionals in SMD water, and in ωB97M-V also in C-PCM and a vacuum, 10 runs (2 to 14 atoms): 5 to 570 s each on 4 vCPUs (AMD EPYC, Intel Xeon).", "vibrations by B3LYP-D4 in C-PCM water, in PySCF, 2 runs (13 to 14 atoms): 125 to 226 s each on 16 vCPUs (AMD EPYC, Intel Xeon).", "a search for forms with more bound waters by a learned potential (OrbMol-v2, with a cheap continuum), with single points by B3LYP-D4 in C-PCM water in PySCF (16 atoms): 39 s on 8 vCPUs (AMD EPYC).", "a search of outer waters by a learned potential (OrbMol-v2, with a cheap continuum), 4 runs (43 to 50 atoms): 526 to 835 s each on 32 vCPUs (AMD EPYC, Intel Xeon).", "relaxation with outer waters by B3LYP-D4 in C-PCM water, in PySCF, 6 runs (43 to 50 atoms): 747 to 1,690 s each on 16 vCPUs (AMD EPYC, Intel Xeon).", "a search of outer waters by a learned potential (OrbMol-v2, with a cheap continuum), with a closed-shell stand-in for the centre, 2 runs (43 to 49 atoms): 898 to 1,400 s each on 32 vCPUs (AMD EPYC).", "def2-TZVPD single points in PySCF, in three functionals in SMD water, 4 runs (43 to 50 atoms): 789 to 1,598 s each on 16 vCPUs (AMD EPYC, Intel Xeon).", "vibrations with outer waters by B3LYP-D4 in C-PCM water, in PySCF, 4 runs (43 to 50 atoms): 1,596 to 2,540 s each on 32 vCPUs (AMD EPYC, Intel Xeon).", "relaxation by B3LYP-D4 in C-PCM water, in PySCF (2 atoms): 17 s on 4 vCPUs (AMD EPYC)."]}